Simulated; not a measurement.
{"formula": "CeVO4", "space_group": "I4_1/amd", "property": "the elastic constants, and the bulk, shear and Young's moduli, in HSE06+D3", "method": {"name": "small strains in HSE06, starting from the crystal as relaxed in HSE06+D3", "program": "dft", "run_in": "HSE06+D3", "as_run": ["The DFT code strained the relaxed crystal in HSE06+D3. Its stresses aren't corrected for its coarse k-mesh, since we make no such correction for a magnetic insulator."], "in_general": "The crystal is relaxed in HSE06, with D3 dispersion if its ground state is in HSE06+D3 or has layers, chains or molecules, and strained slightly along each independent direction, in its magnetic order. Each cell's atoms are relaxed on a coarse k-mesh, and r²SCAN's change of stress on a fine one corrects for that, except in magnetic, correlated or nearly gapless insulators. The moduli are Hill's means at 0 K. The DFT code relaxes the crystal and each strained cell's atoms, and gives the stresses. Our own scripts combine them and fit the constants."}, "notes": ["The DFT code strained the relaxed crystal in HSE06+D3. Its stresses aren't corrected for its coarse k-mesh, since we make no such correction for a magnetic insulator."], "caution": "Some of these results are doubtful; see the notes after them.", "values": {"bulk_modulus_in_HSE06+D3_in_GPa": 127, "shear_modulus_in_HSE06+D3_in_GPa": 40, "Young's_modulus_in_HSE06+D3_in_GPa": 108}, "structure": {"origin_choice": 2, "cell": {"a": 7.328, "c": 6.449}, "sites": [["Ce", "4a", 0, 0.75, 0.125], ["V", "4b", 0, 0.25, 0.375], ["O", "16h", 0, 0.0718, 0.2078]], "relaxed_in": "HSE06+D3", "starting_structure": "a measured one from the Crystallography Open Database"}, "notes_on_the_results": {"notes": ["Elastic constants in GPa (atoms relaxed under strains of about 1%, x along a and y in the plane of a and b): C₁₁ = 225, C₁₂ = 40.4, C₁₃ = 82.0, C₃₃ = 317, C₄₄ = 40.5, C₆₆ = 7.4.", "A polycrystal, by Hill's mean: bulk modulus 127 GPa, shear modulus 39.7 GPa, Young's modulus 108 GPa, Poisson's ratio 0.36. The crystal is so anisotropic that the mean is only a rough guide, since Reuss's and Voigt's bounds put the shear modulus between 24.3 and 55.2 GPa."]}, "run_times": {"this_calculation": ["HSE06+D3 relaxation in a fixed cell for the elastic constants, 5 runs (12 atoms, 4×4×4 k-mesh, spin-polarised): from 58 s (1 step) to 22 min (7 steps) on 16 vCPUs, summing to 52 min."]}}